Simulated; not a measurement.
{"formula": "Sc3CrO6", "space_group": "R-3", "property": "the optical frequencies, with the atoms that move in each", "method": {"name": "lattice dynamics at Γ, starting from the crystal as relaxed in r²SCAN0", "program": "our DFT code", "run_in": "r²SCAN0", "as_run": ["Our DFT code calculated the vibrations at Γ from displacements in r²SCAN0, for the relaxed crystal, in its magnetic order and averaged over that order's domains. The force constants come from a coarser k-mesh than usual, on which soft polar vibrations come out too soft."], "in_general": "The harmonic frequencies at the zone centre of the primitive cell are calculated in the ground state's own method and magnetic order, for a metal or an insulator. They leave out the longitudinal shift, anharmonicity and the rest of the zone, so they can't show that a crystal is stable. Against 15 or more crystals' measurements, r²SCAN's and HSE06's highest frequency was typically 2 or 3% off, more if soft. Our DFT code gives the force constants, or VASP the forces on displaced atoms, from which our own scripts take them. The scripts impose the crystal's symmetry and the acoustic sum rule, and find the modes."}, "structure": {"cell": {"a": 8.731, "c": 10.185}, "sites": [["Sc", "18f", 0.0426, 0.2673, 0.205], ["Cr", "3a", 0, 0, 0], ["Cr", "3b", 0, 0, 0.5], ["O", "18f", 0.0251, 0.2084, 0.401], ["O", "18f", 0.0273, 0.1866, 0.8788]], "relaxed_in": "r²SCAN0", "starting_structure": "a calculated one from the Alexandria database"}, "values": {"lowest_optical_vibration_at_Γ_in_cm⁻¹": 174, "highest_vibration_at_Γ_without_the_longitudinal_shift_in_cm⁻¹": 729}, "notes_on_the_results": {"notes": ["Our DFT code calculated the vibrations at Γ from displacements in r²SCAN0, for the relaxed crystal, in its magnetic order and averaged over that order's domains. The force constants come from a coarser k-mesh than usual, on which soft polar vibrations come out too soft.", "Optical vibrations at Γ in cm⁻¹, each with the element that has the largest share of its kinetic energy: 174 (×2, 58% Sc), 184 (52% Sc), 227 (91% Sc), 234 (×2, 41% Cr), 248 (×2, 89% Sc), 258 (66% Sc), 266 (93% Sc), 286 (×2, 53% O), 302 (60% Cr), 329 (×2, 62% O), 331 (×2, 45% O), 337 (68% O), 343 (×2, 46% Sc), 352 (51% Sc), 365 (66% O), 381 (×2, 55% O), 383 (×2, 67% O), 398 (89% O), 406 (×2, 68% Sc), 419 (91% O), 421 (×2, 66% O), 423 (72% O), 437 (64% O), 439 (×2, 85% O), 452 (×2, 60% O), 456 (84% O), 465 (97% O), 491 (×2, 76% O), 496 (62% O), 531 (×2, 95% O), 556 (73% O), 558 (×2, 90% O), 589 (×2, 99% O), 627 (95% O), 661 (×2, 90% O), 663 (×2, 97% O), 692 (97% O), 729 (97% O). In a polar crystal these are the transverse frequencies.", "Each element's frequency in cm⁻¹, if one of its atoms moved in every primitive cell, all in step, with the other atoms held, as a root mean square over sites and directions: Sc 321, Cr 360 and O 484. The root mean square of all the frequencies at Γ, with the three acoustic ones as zero, is 430 cm⁻¹."]}, "run_times": {"this_calculation": ["Our DFT code, r²SCAN0 finite-difference Γ-point phonons with their ground state (40 atoms, 2×2×2 k-mesh, spin-polarised): 5.4 h on 32 vCPUs (AMD EPYC)."]}}